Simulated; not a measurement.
{"material": "amorphous SiO₂/largely crystalline HfO₂ with an oxide layer of 75% Mo and 25% Ti", "family": "dipole layers between amorphous silica and largely crystalline hafnia", "design": {"dopant": "Mo", "codopant": "Ti", "share": 25}, "added_cations_1e14_per_cm2": {"Mo": 5.44, "Ti": 1.81}, "method": "Learned potentials made this structure. NEP89 quenched the two films, and PET-MAD relaxed them, and then, with every mass set to 25 u, melted the middle of the stack at 5000 K, held it at 3200 K for 4.5 ps, cooled it to 1400 K in 9 ps and then to 100 K, and relaxed it. r²SCAN at 500 eV (PAW, Γ point, dipole correction) then relaxed it for up to 12 steps, towards 0.12 eV/Å. Atoms tagged 0 stayed where the potentials put them, and those tagged 2 moved as one body. The undoped stacks' and crystalline oxides' values were calculated beforehand in the DFT code, with the same PAW files. A threshold shift is the vacuum step of a blank, which is the same stack with a layer of HfO₂, less this stack's.", "check_against_measurements": "This method missed its check: for six elements, differences between mean shifts were 0.32 V off, where 0.25 was allowed and predicting no change gives 0.44. That supports a large change's direction, and not its size. The other quantities are unchecked. No measured shift was compared for Mo. Measured with Ti alone, in other stacks: about +0.25 V for 1 nm of its oxide (Maeng et al., Applied Physics Letters 96, 082905, 2010).", "limits": "There is no silicon channel, gate metal or fixed charge, and the layer was put at the interface by hand. The potentials have no explicit long-range electrostatics. PET-MAD's energies favour large dipoles more than r²SCAN's do, so it probably exaggerates differences between layers. The slab's free faces can set its gap. The melt's height is fixed by an assumed volume for each oxide, which the added thickness mostly repeats.", "note": "This is one small glass. Its step scatters from glass to glass by 0.6 to 1.2 V, depending on the layer, so only the mean of many is a prediction. A state's shares are as the DFT code divides it among the atoms, and another division would give other shares.", "zero_of_the_shifts": "The blank only adds HfO₂ to HfO₂, which should shift nothing, yet its vacuum step lies 0.26 ± 0.05 V from that of the stack with no layer, for an unknown cause. So the zero of these shifts is unsure by about that much, and those from the blank were mostly more negative than the measured ones.", "threshold_shift_of_all_cells_V": {"mean": -0.298, "standard_error": 0.073, "cells": 119, "mean_from_the_stack_with_no_layer": -0.015}, "r2SCAN": {"vacuum_step_hafnia_less_silica_eV": -0.944, "slab_gap_eV": 2.55, "highest_filled_state_shares": {"O": 0.95, "Si": 0.0, "Hf": 0.05, "Mo": 0.0, "Ti": 0.0}, "lowest_empty_state_shares": {"O": 0.38, "Si": 0.0, "Hf": 0.03, "Mo": 0.52, "Ti": 0.06}, "threshold_shift_V": -0.201, "largest_force_left_eV_per_angstrom": 0.11, "dopants": {"Mo": {"effective_coordination_number": 4.02, "oxygen_bond_angstrom": 1.789, "share_of_its_oxygens_on_Si": 0.2, "share_of_its_oxygens_on_Hf": 0.48}, "Ti": {"effective_coordination_number": 3.87, "oxygen_bond_angstrom": 1.807, "share_of_its_oxygens_on_Si": 0.62, "share_of_its_oxygens_on_Hf": 0.25}}, "Si_O_Si_bridges": 42, "oxygens_on_one_Si": 12, "O_O_bonds": 0}, "structure_from_the_learned_potentials": {"cell_angstrom": [10.5, 10.5, 30.0], "elements": "O O O O O O O O O Si O O Si Si O Si Si Si O O O O O O O Si O O O O O Si O O O O O O O O O O Si Si Si O Si O O O Si O O O Si Si O O Si Si Si O Si O Si Si O O Si O Si Si O Hf O O Hf Hf Hf O O Hf Hf O O O O Hf O O O O Hf Hf Hf Hf Hf O O O O Hf Hf O O O Hf O Hf O O O Hf Hf O O Hf O O Hf O Hf O O O Hf Hf O O O O O O Hf O O O O O O O O O O Mo O Mo Mo Ti O O Ti O O O O O O O Mo O O O O O O O O O O Mo O O Mo", "tags": "011011101101010001010010001001110010000111001101111111010001000001001111211122121221111211221111112221122222122211212222221212211111221222121111111111111111111111111111111111", "positions_angstrom": [[2.528, 2.356, 7.642], [3.88, 9.022, 9.204], [9.549, 0.779, 10.236], [9.384, 2.866, 5.369], [3.248, 8.032, 17.498], [0.093, 6.308, 11.705], [6.949, 9.933, 12.752], [5.701, 1.542, 8.027], [4.86, 1.742, 10.416], [2.312, 8.636, 9.397], [9.777, 0.232, 5.639], [1.96, 8.018, 10.865], [1.121, 2.605, 8.416], [6.94, 1.004, 13.228], [4.651, 5.591, 5.099], [5.046, 5.304, 8.254], [5.757, 1.38, 6.414], [10.167, 9.931, 9.542], [10.267, 6.33, 7.455], [3.4, 0.16, 16.49], [6.161, 8.542, 7.757], [0.676, 4.146, 8.259], [5.774, 7.6, 12.584], [8.3, 8.687, 6.087], [2.06, 7.514, 8.24], [2.782, 2.344, 6.023], [4.521, 9.914, 11.85], [6.246, 7.569, 5.314], [6.214, 5.723, 7.222], [9.96, 8.698, 10.6], [1.299, 9.929, 9.24], [0.499, 7.889, 11.6], [2.756, 3.814, 5.335], [6.211, 10.37, 5.94], [7.387, 2.289, 9.841], [10.495, 1.789, 7.574], [9.468, 9.701, 8.093], [2.093, 6.323, 5.93], [4.251, 1.66, 5.801], [6.249, 8.731, 10.329], [1.38, 2.33, 9.996], [8.061, 1.699, 12.311], [6.706, 8.83, 6.26], [8.045, 3.649, 5.956], [5.894, 9.041, 11.888], [3.208, 4.02, 14.391], [3.29, 5.213, 5.918], [7.754, 5.767, 12.126], [2.873, 1.412, 12.011], [4.929, 6.628, 9.208], [4.421, 1.03, 11.795], [5.482, 4.0, 9.13], [5.439, 1.588, 12.94], [5.386, 9.61, 19.238], [1.117, 7.121, 6.969], [8.632, 1.993, 10.828], [1.428, 1.684, 5.374], [7.371, 4.934, 5.127], [9.78, 4.975, 8.221], [1.956, 2.635, 11.471], [6.162, 5.963, 5.616], [6.855, 2.518, 5.979], [9.676, 9.382, 6.523], [8.59, 4.231, 7.395], [10.389, 1.69, 5.943], [5.308, 8.225, 9.093], [3.717, 4.89, 7.448], [0.492, 8.458, 6.277], [6.504, 6.235, 13.004], [9.056, 5.543, 9.54], [5.857, 2.433, 9.349], [6.71, 1.782, 16.223], [3.551, 8.969, 24.901], [4.859, 9.554, 17.137], [4.458, 5.855, 16.095], [6.625, 2.454, 20.096], [1.802, 2.568, 24.47], [1.802, 7.817, 24.468], [2.41, 1.56, 17.401], [7.054, 6.528, 24.837], [1.601, 8.417, 20.318], [3.551, 5.153, 23.37], [5.302, 7.816, 24.469], [1.619, 5.94, 18.827], [3.969, 2.501, 21.043], [1.337, 3.124, 20.392], [3.552, 1.192, 19.038], [0.056, 10.403, 23.37], [6.886, 6.306, 19.38], [1.796, 1.943, 15.316], [0.05, 3.718, 24.894], [5.301, 9.283, 23.081], [2.084, 1.337, 20.648], [5.152, 0.839, 20.528], [5.108, 4.048, 20.828], [9.652, 1.541, 17.618], [7.452, 4.138, 18.785], [0.199, 8.231, 17.869], [0.053, 6.529, 24.837], [3.553, 1.278, 24.843], [1.803, 4.032, 23.079], [0.048, 9.406, 19.559], [2.035, 6.594, 20.778], [8.804, 9.287, 23.077], [1.804, 1.306, 22.889], [8.805, 6.558, 22.883], [8.802, 2.566, 24.463], [0.053, 8.97, 24.895], [8.539, 1.325, 20.718], [7.049, 3.717, 24.89], [5.299, 1.304, 22.883], [7.053, 1.277, 24.834], [8.576, 6.469, 20.725], [0.337, 4.244, 19.185], [5.302, 6.555, 22.885], [7.836, 2.538, 17.208], [5.3, 2.567, 24.464], [8.801, 4.035, 23.076], [8.808, 1.307, 22.881], [0.052, 5.152, 23.368], [1.805, 6.554, 22.885], [7.052, 10.401, 23.368], [9.692, 2.967, 15.011], [3.552, 3.72, 24.896], [6.071, 7.816, 17.703], [7.051, 5.152, 23.368], [3.552, 10.402, 23.374], [0.133, 5.625, 21.094], [3.142, 3.457, 17.37], [9.131, 2.888, 19.484], [3.513, 5.182, 21.261], [3.522, 10.461, 21.315], [1.805, 9.281, 23.077], [8.803, 7.819, 24.465], [10.207, 0.419, 16.092], [3.552, 6.527, 24.84], [0.052, 1.278, 24.84], [5.3, 4.034, 23.074], [7.012, 0.177, 21.243], [7.053, 8.968, 24.894], [8.912, 0.266, 19.026], [6.828, 5.308, 17.039], [2.815, 4.03, 11.481], [7.288, 1.338, 14.766], [1.646, 7.28, 17.347], [7.078, 4.824, 21.223], [6.004, 6.729, 16.137], [5.822, 7.786, 19.75], [9.239, 5.192, 11.262], [1.366, 8.733, 15.673], [0.423, 8.491, 13.101], [4.668, 4.153, 17.031], [5.529, 2.88, 16.09], [9.441, 3.389, 11.024], [4.217, 7.257, 20.134], [0.873, 2.841, 12.68], [5.301, 4.255, 18.803], [6.949, 6.362, 14.572], [5.406, 8.353, 15.507], [10.499, 9.319, 14.771], [10.352, 0.416, 13.597], [5.378, 5.062, 12.889], [0.533, 2.988, 17.618], [9.213, 8.195, 20.26], [1.436, 6.142, 16.12], [6.785, 7.982, 21.176], [1.038, 0.679, 18.717], [9.092, 8.514, 15.216], [2.826, 6.432, 13.208], [6.25, 0.442, 16.955], [3.523, 4.916, 12.996], [0.048, 0.361, 21.152], [9.082, 5.329, 19.021], [0.393, 2.013, 14.286]]}, "structure_after_r2SCAN": {"cell_angstrom": [10.5, 10.5, 30.0], "elements": "O O O O O O O O O Si O O Si Si O Si Si Si O O O O O O O Si O O O O O Si O O O O O O O O O O Si Si Si O Si O O O Si O O O Si Si O O Si Si Si O Si O Si Si O O Si O Si Si O Hf O O Hf Hf Hf O O Hf Hf O O O O Hf O O O O Hf Hf Hf Hf Hf O O O O Hf Hf O O O Hf O Hf O O O Hf Hf O O Hf O O Hf O Hf O O O Hf Hf O O O O O O Hf O O O O O O O O O O Mo O Mo Mo Ti O O Ti O O O O O O O Mo O O O O O O O O O O Mo O O Mo", "tags": "011011101101010001010010001001110010000111001101111111010001000001001111211122121221111211221111112221122222122211212222221212211111221222121111111111111111111111111111111111", "positions_angstrom": [[2.528, 2.356, 7.642], [3.896, 9.034, 9.18], [9.548, 0.722, 10.247], [9.384, 2.866, 5.369], [3.095, 7.371, 17.487], [0.152, 6.217, 11.606], [7.073, 9.846, 12.59], [5.701, 1.542, 8.027], [4.873, 1.717, 10.414], [2.334, 8.632, 9.384], [9.777, 0.232, 5.639], [2.02, 7.976, 10.84], [1.121, 2.605, 8.416], [7.026, 0.868, 13.169], [4.651, 5.591, 5.099], [5.046, 5.304, 8.254], [5.757, 1.38, 6.414], [10.181, 9.891, 9.543], [10.267, 6.33, 7.455], [3.26, -0.491, 16.431], [6.161, 8.542, 7.757], [0.676, 4.146, 8.259], [5.864, 7.539, 12.664], [8.3, 8.687, 6.087], [2.06, 7.514, 8.24], [2.782, 2.344, 6.023], [4.586, 9.835, 11.843], [6.246, 7.569, 5.314], [6.214, 5.723, 7.222], [10.002, 8.631, 10.572], [1.311, 9.913, 9.241], [0.552, 7.8, 11.543], [2.756, 3.814, 5.335], [6.211, 10.37, 5.94], [7.385, 2.242, 9.867], [10.495, 1.789, 7.574], [9.468, 9.701, 8.093], [2.093, 6.323, 5.93], [4.251, 1.66, 5.801], [6.265, 8.6, 10.319], [1.365, 2.218, 9.964], [8.152, 1.674, 12.342], [6.706, 8.83, 6.26], [8.045, 3.649, 5.956], [5.946, 8.934, 11.871], [3.226, 3.681, 14.174], [3.29, 5.213, 5.918], [7.766, 5.706, 12.101], [2.928, 1.342, 11.987], [4.888, 6.619, 9.193], [4.48, 0.956, 11.782], [5.496, 3.993, 9.125], [5.534, 1.484, 12.905], [5.266, 8.887, 19.164], [1.117, 7.121, 6.969], [8.653, 1.954, 10.826], [1.428, 1.684, 5.374], [7.371, 4.934, 5.127], [9.78, 4.975, 8.221], [1.95, 2.514, 11.434], [6.162, 5.963, 5.616], [6.855, 2.518, 5.979], [9.676, 9.382, 6.523], [8.59, 4.231, 7.395], [10.389, 1.69, 5.943], [5.302, 8.201, 9.078], [3.717, 4.89, 7.448], [0.492, 8.458, 6.277], [6.472, 6.083, 12.971], [9.024, 5.544, 9.52], [5.864, 2.423, 9.356], [6.602, 1.143, 16.181], [3.431, 8.17, 24.854], [4.698, 8.877, 17.052], [4.33, 5.186, 16.135], [6.508, 1.691, 20.084], [1.682, 1.769, 24.424], [1.683, 7.018, 24.422], [2.288, 0.891, 17.393], [6.934, 5.729, 24.791], [1.462, 7.675, 20.264], [3.431, 4.354, 23.324], [5.182, 7.018, 24.423], [1.5, 5.213, 18.791], [3.852, 1.738, 21.015], [1.216, 2.344, 20.365], [3.438, 0.468, 18.991], [-0.064, 9.605, 23.323], [6.75, 5.583, 19.319], [1.745, 1.421, 15.281], [-0.07, 2.92, 24.848], [5.181, 8.485, 23.034], [1.945, 0.552, 20.617], [5.022, 0.081, 20.489], [4.988, 3.283, 20.8], [9.532, 0.846, 17.678], [7.326, 3.416, 18.738], [0.036, 7.461, 17.834], [-0.067, 5.73, 24.79], [3.434, 0.48, 24.796], [1.683, 3.234, 23.032], [-0.107, 8.647, 19.518], [1.953, 5.868, 20.729], [8.685, 8.489, 23.03], [1.684, 0.507, 22.842], [8.686, 5.76, 22.836], [8.682, 1.767, 24.417], [-0.067, 8.172, 24.848], [8.379, 0.583, 20.702], [6.93, 2.918, 24.844], [5.179, 0.506, 22.836], [6.934, 0.479, 24.787], [8.46, 5.695, 20.686], [0.228, 3.517, 19.197], [5.182, 5.757, 22.839], [7.696, 1.831, 17.239], [5.181, 1.768, 24.418], [8.682, 3.237, 23.029], [8.688, 0.509, 22.834], [-0.068, 4.354, 23.322], [1.685, 5.756, 22.839], [6.933, 9.602, 23.322], [9.717, 2.581, 15.038], [3.432, 2.921, 24.85], [6.06, 7.158, 17.64], [6.931, 4.354, 23.322], [3.432, 9.603, 23.328], [0.012, 4.858, 21.047], [3.016, 2.796, 17.379], [9.02, 2.158, 19.489], [3.397, 4.424, 21.203], [3.405, 9.684, 21.262], [1.685, 8.482, 23.03], [8.684, 7.02, 24.419], [10.086, -0.3, 16.194], [3.432, 5.729, 24.794], [-0.067, 0.479, 24.794], [5.18, 3.235, 23.028], [6.883, -0.598, 21.205], [6.933, 8.17, 24.847], [8.778, -0.469, 19.027], [6.693, 4.595, 16.972], [2.698, 3.968, 11.378], [7.327, 0.953, 14.742], [1.516, 6.572, 17.306], [6.976, 4.078, 21.166], [5.886, 6.073, 16.133], [5.711, 7.062, 19.697], [9.245, 5.146, 11.228], [1.202, 8.052, 15.678], [0.514, 8.341, 13.053], [4.544, 3.487, 17.02], [5.381, 2.195, 16.081], [9.471, 3.35, 10.943], [4.086, 6.53, 20.053], [0.83, 2.62, 12.611], [5.205, 3.511, 18.782], [6.855, 5.892, 14.547], [5.119, 7.634, 15.478], [10.438, 8.862, 14.796], [10.263, 0.127, 13.712], [5.299, 5.001, 12.638], [0.425, 2.273, 17.626], [9.063, 7.431, 20.215], [1.337, 5.458, 16.056], [6.619, 7.249, 21.148], [0.912, -0.06, 18.699], [9.033, 7.964, 14.972], [2.729, 6.222, 13.304], [6.137, -0.276, 16.746], [3.47, 4.768, 12.903], [-0.068, -0.432, 21.125], [8.956, 4.588, 18.974], [0.409, 1.718, 14.202]]}, "run_times": ["melt and quench of 2 cells with the learned potential PET-MAD, 64 runs (174 atoms): 2,381 to 6,620 s each on 4 vCPUs (AMD EPYC, Intel Xeon).", "r²SCAN relaxation, 127 runs (174 atoms): 99 to 1,526 s each on 16 vCPUs (AMD EPYC, Intel Xeon).", "HSE06 single point, 4 runs (174 atoms): 614 to 946 s each on 16 vCPUs (AMD EPYC, Intel Xeon)."]}